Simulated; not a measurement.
{"formula": "In2SnSe5", "space_group": "P1", "property": "Raman spectrum", "method": {"name": "harmonic modes at Γ, from force constants by displacements in r²SCAN+rVV10, and Born charges and Raman tensors by perturbation theory in r²SCAN, with Placzek's formula for a powder's areas at 532 nm and 300 K, off resonance", "program": "The DFT code, with our own scripts for the modes, their symmetries and their areas", "known_error": "In our tests on 40 insulators, half of 110 measured Raman lines were met within 1.4%, and nine in ten within 7%; the line of largest area was the one that is measured strongest in 8 of 10 crystals (whose spectra we took from memory), and no efficiency was set against a measured one."}, "notes": ["Strongest means of largest area. Widths aren't calculated, and a narrow line may stand taller.", "Only a few kinds of bond are examined in naming a mode's motion, so it may also stretch others.", "Stability away from Γ wasn't calculated.", "The values leave out spin–orbit coupling.", "The remaining notes are on the crystal's structure and ground state.", "The gap in r²SCAN+rVV10 is typically 20 to 30% too narrow, by our tests."], "caution": "Some of these results are doubtful; see the notes after them.", "structure": {"cell": {"a": 6.569, "b": 6.496, "c": 6.997, "alpha": 70.4, "beta": 70.43, "gamma": 69.76}, "sites": [["In", "1a", 0, 0, 0], ["In", "1a", 0.4419, 0.3858, 0.8248], ["Sn", "1a", 1.0078, 0.5874, 0.5747], ["Se", "1a", 0.0105, 0.6144, 0.9385], ["Se", "1a", 0.2162, 0.8541, 0.2907], ["Se", "1a", 0.2765, 0.1749, 0.6564], ["Se", "1a", 0.6005, 0.213, 0.1382], ["Se", "1a", 0.6604, 0.6114, 0.4888]], "relaxed_in": "r²SCAN+rVV10", "starting_structure": "a calculated one from the Alexandria database"}, "values": {"lines_allowed_by_symmetry": 21, "strongest_line_cm-1": 148, "strongest_line_percent_of_area": 22, "strongest_line_efficiency_1e-9_per_cm_per_sr": 5500, "total_efficiency_1e-9_per_cm_per_sr": 25000, "lines": [{"frequency_cm-1": 32, "symmetry": "A", "area_percent_of_strongest": null, "kinetic_energy_and_motion": "Se 72%, In 21%"}, {"frequency_cm-1": 44, "symmetry": "A", "area_percent_of_strongest": null, "kinetic_energy_and_motion": "Se 85%"}, {"frequency_cm-1": 50, "symmetry": "A", "area_percent_of_strongest": 43, "kinetic_energy_and_motion": "Se 87%"}, {"frequency_cm-1": 59, "symmetry": "A", "area_percent_of_strongest": 3, "kinetic_energy_and_motion": "In 49%, Se 49%"}, {"frequency_cm-1": 67, "symmetry": "A", "area_percent_of_strongest": 8, "kinetic_energy_and_motion": "Se 46%, In 30%, Sn 24%"}, {"frequency_cm-1": 71, "symmetry": "A", "area_percent_of_strongest": 37, "kinetic_energy_and_motion": "Se 41%, In 36%, Sn 23%"}, {"frequency_cm-1": 85, "symmetry": "A", "area_percent_of_strongest": 11, "kinetic_energy_and_motion": "Se 43%, In 36%, Sn 21%"}, {"frequency_cm-1": 93, "symmetry": "A", "area_percent_of_strongest": 46, "kinetic_energy_and_motion": "Se 51%, In 39%"}, {"frequency_cm-1": 99, "symmetry": "A", "area_percent_of_strongest": 15, "kinetic_energy_and_motion": "Se 46%, In 33%, Sn 21%"}, {"frequency_cm-1": 137, "symmetry": "A", "area_percent_of_strongest": 7, "kinetic_energy_and_motion": "Se 78%, In 17%; stretches In–Se"}, {"frequency_cm-1": 148, "symmetry": "A", "area_percent_of_strongest": 100, "kinetic_energy_and_motion": "Se 75%, In 23%"}, {"frequency_cm-1": 158, "symmetry": "A", "area_percent_of_strongest": 33, "kinetic_energy_and_motion": "Se 77%"}, {"frequency_cm-1": 174, "symmetry": "A", "area_percent_of_strongest": 9, "kinetic_energy_and_motion": "Se 84%; stretches In–Se"}, {"frequency_cm-1": 192, "symmetry": "A", "area_percent_of_strongest": 36, "kinetic_energy_and_motion": "Se 67%, Sn 19%"}, {"frequency_cm-1": 196, "symmetry": "A", "area_percent_of_strongest": 36, "kinetic_energy_and_motion": "Se 64%, In 29%; stretches In–Se"}, {"frequency_cm-1": 201, "symmetry": "A", "area_percent_of_strongest": 19, "kinetic_energy_and_motion": "Se 79%, In 18%; stretches In–Se"}, {"frequency_cm-1": 211, "symmetry": "A", "area_percent_of_strongest": 23, "kinetic_energy_and_motion": "Se 80%, In 19%; stretches In–Se"}, {"frequency_cm-1": 229, "symmetry": "A", "area_percent_of_strongest": 9, "kinetic_energy_and_motion": "Se 55%, In 44%; stretches In–Se"}, {"frequency_cm-1": 232, "symmetry": "A", "area_percent_of_strongest": 10, "kinetic_energy_and_motion": "Se 57%, Sn 38%; stretches Sn–Se"}, {"frequency_cm-1": 249, "symmetry": "A", "area_percent_of_strongest": 5, "kinetic_energy_and_motion": "Se 53%, In 43%; stretches In–Se"}, {"frequency_cm-1": 258, "symmetry": "A", "area_percent_of_strongest": 10, "kinetic_energy_and_motion": "Se 52%, Sn 45%; stretches Sn–Se"}], "optical_modes_by_where_symmetry_allows_them": {"Raman and infrared": "21A"}, "mean_electronic_permittivity": 6.63}, "ground_state": {"method": "r²SCAN+rVV10", "program": "dft", "energy_above_hull_meV_per_atom": 112, "magnetic_order": "none"}, "notes_on_the_results": {"notes": ["Its lines under 50 cm⁻¹ aren't counted among the strongest, in the shares or in the efficiencies. They lie close to the laser's own line, and their areas go nearly as the inverse square of an unsure frequency. As calculated, and in percent of the strongest line above 50 cm⁻¹, those areas are 57 at 32 and 16 at 44 cm⁻¹.", "In the vibration at 148 cm⁻¹, with the largest move of an atom taken as 0.1 Å, the first-order changes of length include +0.01 to +0.04 Å for Sn–Se (2.49 to 2.65 Å long, and changing most at 2.65) and 0.00 to +0.11 Å for In–Se (2.49 to 2.72 Å long, and changing most at 2.69).", "For the three strongest lines above 50 cm⁻¹, the sites with at least 15% of the kinetic energy are: Se1 (37%) in the A line at 148 cm⁻¹; Se2 (26%), In1 (20%), In2 (19%) and Se1 (17%) in the A line at 93 cm⁻¹; Se4 (73%) in the A line at 50 cm⁻¹. An element's sites are numbered in the structure's order.", "With a least direct gap of only 1.25 eV in r²SCAN+rVV10, the Raman strengths are rough, and in our test a gap of 1.2 eV gave ZnO the wrong strongest line. They grow fast as a gap narrows, so any error in the gap shows in them, and a laser of 2.33 eV that is near the real gap, or above it, gives other strengths, by resonance.", "Polar modes are given at their transverse frequencies, with only the Raman area that is scattered within about 15 cm⁻¹ of those. Their longitudinal and oblique waves scatter at other frequencies, up to 266 cm⁻¹, and are left out of the lines, the total and the shares."]}, "run_times": {"this_property": ["r²SCAN+rVV10 finite-difference Γ-point phonons with their ground state (8 atoms, 100 k-points): 2.6 min on 16 vCPUs (AMD EPYC).", "r²SCAN DFPT permittivity and Born charges with their ground state (8 atoms, 100 k-points, further k-points of its own for the field's response): 3.1 min on 16 vCPUs (Intel Xeon).", "r²SCAN DFPT Raman tensors and χ⁽²⁾ with their ground state (8 atoms, 4×4×4 k-mesh, 7×7×7 k-mesh for the density and further k-points of its own for the field's response): 19 min on 16 vCPUs (Intel Xeon).", "Together these used 6.5 vCPU-hours."]}}